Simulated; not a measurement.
{"formula": "Pb3Zr2TiO9", "space_group": "Cm", "property": "surface energy and band edges", "of": {"face": "(0 0 1)", "terminations": ["Zr, with 2 O at 0.14 Å, Pb at 1.93 Å, O at 2.16 Å and Ti at 4.00 Å beneath it as cut", "O, with Pb at 0.22 Å, 2 O at 1.99 Å, Zr at 2.14 Å, O at 4.19 Å, Pb at 4.39 Å and 2 O at 6.05 Å beneath it as cut"]}, "method": {"name": "r²SCAN on a slab", "program": "dft"}, "notes": ["The cut breaks 5.7 Zr–O (2.05 Å) bonds per nm², besides 11.5 Pb–O (2.93 Å) contacts, for the two new faces together.", "The slab's two sides differ, so its energy and stress are their means, and any pair of numbers is in the order of the terminations.", "The slab is bare and stoichiometric. A learned potential (PET-OMat) chose its cut.", "The values leave out spin–orbit coupling.", "The remaining notes are on the crystal's structure and ground state.", "In a wide-gap oxide of Ti, V, Nb, Ta, Mo or W, the gap in r²SCAN is typically 0 to 15% below the measured edge of absorption, by our tests.", "With spin–orbit coupling a gap in r²SCAN is usually too narrow, so it needn't be nearer the real one than the gap without."], "caution": "Some of these results are doubtful; see the notes after them.", "structure": {"cell": {"a": 5.96, "b": 5.84, "c": 12.179, "beta": 90.65}, "sites": [["Pb", "2a", 0, 0, 0], ["Pb", "2a", 0.0036, 0, 0.3425], ["Pb", "2a", 0.0024, 0, 0.6864], ["Zr", "2a", 0.4472, 0, 0.1843], ["Zr", "2a", 0.4486, 0, 0.5276], ["Ti", "2a", 0.4715, 0, 0.8564], ["O", "2a", 0.3997, 0, 0.0159], ["O", "2a", 0.403, 0, 0.7053], ["O", "2a", 0.4046, 0, 0.3602], ["O", "4b", 0.1586, 0.2517, 0.8633], ["O", "4b", 0.1656, 0.2363, 0.1965], ["O", "4b", 0.1679, 0.2369, 0.5393]], "relaxed_in": "r²SCAN", "starting_structure": "a calculated one from the Materials Project", "slab": {"atoms": 60, "thickness_A": 24.4, "surface_cell": {"a": 5.84, "b": 5.96, "gamma": 90.0}}}, "values": {"mean_surface_energy_J_per_m2": null, "ionisation_energy_eV": null, "electron_affinity_eV": null}, "ground_state": {"method": "r²SCAN", "program": "dft", "energy_above_hull_meV_per_atom": 32, "magnetic_order": "none"}, "notes_on_the_results": {"notes": ["As cut, the slab has an electric field inside, from a polar cut or from charge that passes between its sides, and it wasn't relaxed. Another termination of this face needn't have one. Such a field tilts a slab's levels, and makes its energy depend on its thickness. So its figures are unreliable, and none is given as a value."], "on_the_method": {"known_error": "None applies, since it gives no value."}}, "run_times": {"this_property": ["The learned potential PET-OMat, first guess at the structure, which DFT may not use (15 atoms): 15 s on 4 vCPUs (AMD EPYC).", "The learned potential PET-OMat, screening and relaxations of candidate slabs, 5 runs (at most 128 atoms): from 2.5 min (1 face) to 10 min (12 faces) on 16 vCPUs, summing to 23 min.", "r²SCAN single point, 27 runs: from 12 s (30 atoms, 36 k-points) to 18 min (150 atoms, 35 k-points, cell with vacuum) on 16 vCPUs, summing to 75 min.", "r²SCAN single point, 5 runs: from 20 s (15 atoms, 70 k-points) to 31 s (30 atoms, 32 k-points) on 4 vCPUs (AMD EPYC), summing to 1.9 min.", "r²SCAN relaxation in a fixed cell (45 atoms, 8 k-points, cell with vacuum, 8 steps): 48 s on 16 vCPUs (AMD EPYC).", "r²SCAN single point with band energies (15 atoms, 36 k-points, bands at 1 k-point): 11 s on 4 vCPUs (AMD EPYC).", "HSE06 single point with band energies (15 atoms, 36 k-points, bands at 3 k-points): 28 s on 16 vCPUs (AMD EPYC).", "Together these used 27 vCPU-hours.", "These runs were for 10 cuts of its faces together."]}}